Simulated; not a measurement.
{"formula": "V6Sn2C", "space_group": "P-62m", "property": "orbital make-up of the electronic states", "method": {"name": "r²SCAN, with Löwdin's projections of the states", "program": "our DFT code", "known_error": "In our tests on 61 crystals, our DFT code and VASP agreed within 0.05 eV on a centre and 1 point on a share nine times in ten, but another choice of orbitals often changes a share by 10 to 60% of itself, and typically moves a centre by 0.1 eV, or by 0.3 for an early metal's d and 0.7 for a metal's p."}, "notes": ["Our DFT code projects the states on free atoms' orbitals, made orthogonal by Löwdin's method, and our own script averages over energy, so counts and shares are approximate.", "A shell's centre is the mean energy of the middle 80% of its filled states, over all its element's atoms, and its marks are the means around their 10% and 90% points. Its count includes its share of the bonds, so a formally empty shell has one too.", "Energies are from the Fermi level, and states are counted down to −17 eV. A shell may have gaps between its marks, so its centre is a mean and needn't be a level. Weight in a distant band can pull a mark far out, and the centre too.", "Densities of states are of both spins, and are converged to about 5%, except beside narrow peaks and in dips. Those at the Fermi level are averaged over about 0.1 eV, so beside a steep edge they take in its tail.", "The rest of the states lies in shells that aren't named, such as most elements' outer s, or in no orbital, as between the atoms. Most metals' empty p shells aren't projected on, so their neighbours' counts and shares take in part of that weight.", "These states are calculated without spin–orbit coupling, which would split Sn 5p.", "The remaining notes are on the crystal's structure and ground state.", "r²SCAN can give a metal moments that are too large, or that the real one lacks, and can choose the wrong order."], "structure": {"cell": {"a": 6.972, "c": 3.093}, "sites": [["V", "3f", 0.224, 0, 0], ["V", "3g", 0.6671, 0, 0.5], ["Sn", "2c", "1/3", "2/3", 0], ["C", "1b", 0, 0, 0.5]], "relaxed_in": "r²SCAN", "starting_structure": "a calculated one from the Alexandria database"}, "values": {"filled_shells": {"V 3d": {"electrons_per_atom": 4.0, "centre_eV": -1.95, "lower_mark_eV": -4.6, "upper_mark_eV": -0.6}, "Sn 5s": {"electrons_per_atom": 1.4, "centre_eV": -8.54, "lower_mark_eV": -10.3, "upper_mark_eV": -4.4}, "Sn 5p": {"electrons_per_atom": 3.1, "centre_eV": -3.65, "lower_mark_eV": -6.6, "upper_mark_eV": -1.6}, "C 2p": {"electrons_per_atom": 3.4, "centre_eV": -4.73, "lower_mark_eV": -5.8, "upper_mark_eV": -3.0}}, "states_at_the_fermi_level_per_eV_per_atom": 0.44, "mean_states_per_eV_per_atom_in_ranges_from_the_fermi_level": {"−1.5 to 0 eV": 0.77, "−0.3 to 0 eV": 0.42, "0 to 0.3 eV": 0.59, "0 to 1.5 eV": 0.95}, "shares_at_the_fermi_level_percent": {"V 3d": 85, "Sn 5p": 7, "C 2p": 2, "Sn 5s": 1, "the rest": 5}, "states_at_the_fermi_level_per_eV_per_atom_of_its_element": {"V 3d": 0.56, "Sn 5s": 0.016, "Sn 5p": 0.14, "C 2p": 0.076}}, "ground_state": {"method": "r²SCAN", "program": "our DFT code", "energy_above_hull_meV_per_atom": 105, "magnetic_order": "antiferromagnetic"}, "notes_on_the_results": {"notes": ["Within 1.5 eV of the Fermi level the density of states, per eV and atom and averaged over about 0.1 eV, is highest (1.74) at the upper end of that range. Within 1.5 eV of the Fermi level it is lowest (0.40) at −0.55 eV."]}, "run_times": {"this_property": ["Our DFT code, r²SCAN single point with density of states (18 atoms, 165 k-points, 1,260-point k-mesh for the density of states, spin-polarised): 2.9 min on 16 vCPUs (AMD EPYC)."]}}